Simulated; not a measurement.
{"formula": "CaBi2O4", "space_group": "C2/m", "property": "lattice thermal conductivity", "of": {"temperature_K": 600}, "method": {"name": "the phonons' Boltzmann equation with three-phonon, four-phonon and isotope scattering, and wave-like tunnelling between branches, on forces from r²SCAN", "program": "The DFT code, phono3py 4.13 and FourPhonon 1.3, with our own scripts for the force constants", "known_error": "In our tests near 300 K, some in PBEsol, crystals that were too anharmonic for this method or had imaginary modes came out at 0.3 to 4 times the measured value."}, "notes": ["The crystal is taken as perfectly ordered, and any mixing of its elements on one kind of site, as in a solid solution, would usually lower the conductivity, and greatly if their masses differ widely.", "Wavevectors q are in the reciprocal axes of the conventional cell.", "The vibrations are calculated without spin–orbit coupling, which can shift them with such heavy atoms."], "caution": "Some of these results are doubtful; see the notes after them.", "structure": {"cell": {"a": 11.241, "b": 3.519, "c": 6.653, "beta": 112.82}, "sites": [["Ca", "2a", 0, 0, 0], ["Bi", "4i", 0.2131, 0, 0.7294], ["O", "4i", 0.1831, 0, 0.3236], ["O", "4i", 0.368, 0, 0.0434]], "relaxed_in": "r²SCAN", "starting_structure": "a calculated one from the Alexandria database"}, "values": {"conductivity_W_per_m_K": null}, "ground_state": {"method": "r²SCAN", "program": "dft", "energy_above_hull_meV_per_atom": 27, "magnetic_order": "none"}, "notes_on_the_results": {"notes": ["The conductivity isn't settled, since at 600 K the calculated widths of its phonons are on average 8.2% of their frequencies, and we trust this perturbation theory only up to 8%. The fitted force constants give no imaginary phonon.", "The solution itself came to 1.91 W/(m K), as a mean over directions. That and the figures below may be far off, and count as no values. In our tests, crystals that were too anharmonic mostly came out at 0.4 to 0.9 times their measured conductivities, but CuI at 4 times. The force constants were fitted to the forces in 206 randomly displaced supercells, with Born charges found by perturbation theory with r²SCAN.", "By direction, the solution came to 1.29 W/(m K) along a, 2.97 along b and 1.48 along c.", "The heat capacity is 2.29 MJ/(m³ K). In displacements as large as classical thermal motion's, the cubic forces are 23% of the harmonic ones. The strongest bonds set that figure, which says little of a loosely held atom. Over all the modes, most of which carry little heat, the phonons' widths are on average 8.2% of their frequencies. Four-phonon collisions make 19% of the scattering of those that carry the heat.", "Half of the heat is carried by phonons below 53 cm⁻¹, and nine tenths below 256, in a spectrum that reaches 572. Half is carried by free paths of over 5.1 nm, in modes that hold 2.7% of the heat capacity. Half is carried by phonons that are faster than 2.2 km/s, and half by those that live longer than 2.7 ps. These medians follow whichever modes still carry the heat, so more scattering can raise them. Those figures are of the mean over directions. In the worst one, half of the heat is carried by modes that hold 0.25% of the heat capacity, and the carriers' velocities have a median component that way of 1.5 km/s, and their lifetimes a median of 7.5 ps. In the best, those are 3.1%, 2.0 km/s and 1.9 ps.", "By frequency, in steps of 50 cm⁻¹ from zero, the shares of the heat are 48, 25, 8, 4, 4, 4, 2 and 2%, with 3% above 400. By branch, counted from the lowest at each wavevector, the first 6 carry 15, 26, 24, 8, 4 and 2%, and the other 15 together 21%.", "These are the 8 modes with the largest shares of the heat on this mesh of 1,710 wavevectors, each with its number of equivalent wavevectors, its frequency, speed and lifetime, and their joint share: branch 3 at q = (1/5, 0, 0), ×2, 21 cm⁻¹, 3.1 km/s, 53 ps, 2.8%; branch 3 at q = (0, 1/19, 0), ×2, 22 cm⁻¹, 4.4 km/s, 24 ps, 1.9%; branch 1 at q = (0, 0, 1/9), ×2, 12 cm⁻¹, 2.0 km/s, 89 ps, 1.8%; branch 2 at q = (1/5, 1/19, 0), ×4, 19 cm⁻¹, 2.3 km/s, 35 ps, 1.6%; branch 1 at q = (1/5, 0, 0), ×2, 11 cm⁻¹, 1.7 km/s, 99 ps, 1.4%; branch 2 at q = (1/5, 1/19, −1/9), ×4, 21 cm⁻¹, 2.4 km/s, 29 ps, 1.3%; branch 2 at q = (0, 1/19, 0), ×2, 12 cm⁻¹, 2.4 km/s, 48 ps, 1.2%; branch 3 at q = (0, 1/19, 1/9), ×4, 31 cm⁻¹, 4.0 km/s, 9.0 ps, 1.2%. The modes nearest Γ also stand for the longer waves that the mesh misses, so their shares, and those of the lowest frequencies, depend on the mesh. The four-phonon rates are sampled at random, so the lifetime and share of a mode that is scattered mostly that way can be far off.", "It would be 21% higher without four-phonon scattering, the same with one isotope of each element, and the same by relaxation times. Tunnelling between modes gives 22% of it, or 0.43 W/(m K), which is left out of the shares of the heat above. Our own correction for the longest sound waves, which phono3py's mesh samples poorly, gives 7% of the conductivity. In grains of 100 nm, whose walls scatter every phonon, it is 1.67 W/(m K), or 87% as much. Of the heat in those grains, tunnelling aside, half is carried below 62 cm⁻¹ and nine tenths below 272, and the lowest three branches carry 59%. With the bulk crystal's tunnelling, the conductivity within such a grain is 1.02 W/(m K) along a, 2.72 along b and 1.29 along c. Tunnelling isn't calculated again for the mean values without four-phonon scattering, with one isotope of each element and in grains, but is held at 0.43 W/(m K).", "By the fitted force constants, the lowest optical mode at Γ is 63 cm⁻¹, moving the atoms mostly along b, with 98% of its kinetic energy on Bi; and the lowest mode of the waves that double the cell, at q = (1, 0, 1/2), is 24 cm⁻¹, moving the atoms mostly along b, with 90% of its kinetic energy on Bi. Under 40 cm⁻¹ the fit can be off by tens of cm⁻¹, and can hide a weak instability.", "At 600 K its phonons are strongly damped. Heat then also shifts their frequencies, which is left out, and can change the value by a third or more.", "A separate calculation of its harmonic spectrum, by frozen waves, found no imaginary mode at its own wavevectors.", "The remaining notes are on the crystal's structure and ground state.", "The crystal lies 27 meV per atom above another structure of this formula, one from the Materials Project in space group C2/c.", "Without spin–orbit coupling, a wide gap in r²SCAN of an oxide of Bi is typically within about 10% of the measured edge of absorption."]}, "run_times": {"this_property": ["Drawing of randomly displaced supercells: 1 s on 4 vCPUs (Intel Xeon).", "r²SCAN single point, 210 runs: from 9 s (21 atoms, 2×2×2 k-mesh) to 58 s (35 atoms, 9 k-points) on 4 vCPUs (AMD EPYC), summing to 68 min.", "r²SCAN DFPT permittivity and Born charges with their ground state (7 atoms, 120 k-points, further k-points of its own for the field's response): 14 s on 16 vCPUs (AMD EPYC).", "phono3py and FourPhonon, phonon Boltzmann transport with three-phonon scattering and randomly sampled four-phonon processes, after a fit of force constants to given forces (7 atoms, 1,710 three-phonon q-points): 6.7 min on 16 vCPUs (AMD EPYC).", "Together these used 6.4 vCPU-hours."]}}